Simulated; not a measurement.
{"formula": "Zn3In2Se6", "space_group": "R3", "property": "Pockels effect", "method": {"name": "r²SCAN perturbation theory for χ⁽²⁾, the Raman tensors and the Born charges, and r²SCAN+rVV10 finite displacements for the vibrations at Γ, in a clamped cell at 0 K and at low optical frequency", "program": "The DFT code, with our own scripts for combining those by Veithen, Gonze and Ghosez's formula", "known_error": "In our tests on three crystals whose gaps in r²SCAN are under 1.5 eV, CdSe's r was 0.9 times the measured one, GaAs's 1.4 times, and CuCl's had the wrong sign."}, "notes": ["r is in Voigt's notation, with x along a and z along c. Symmetry gives the entries that aren't listed, and all change sign in the inverted crystal.", "Each largest value is over all polarisations of the light and directions of the field. The field's sense, which isn't given, is the one that makes r positive, and its parts' signs follow that.", "A field E changes the refractive index n by −n³rE/2.", "The remaining notes are on the crystal's structure and ground state.", "The gap in r²SCAN+rVV10 is typically 20 to 30% too narrow, by our tests."], "structure": {"cell": {"a": 6.956, "c": 19.848}, "sites": [["Zn", "9b", 0.0016, 0.3139, 0], ["In", "3a", 0, 0, 0.1632], ["In", "3a", 0, 0, 0.4964], ["Se", "3a", 0, 0, 0.2957], ["Se", "3a", 0, 0, 0.6279], ["Se", "3a", 0, 0, 0.9503], ["Se", "9b", 0.0363, 0.3699, 0.456]], "relaxed_in": "r²SCAN+rVV10", "starting_structure": "a calculated one, made by putting other elements into a structure from the Materials Project or the Crystallography Open Database and relaxing it with the learned potential PET-OMat"}, "values": {"largest_r_pm_per_V": 5.37, "largest_n3r_pm_per_V": 93.3, "largest_n3r_over_the_permittivity_along_the_field_pm_per_V": 8.42, "of_the_largest_r": {"light_polarised": "along c", "field": "along c", "electrons_part_pm_per_V": 4.42, "ions_part_pm_per_V": 0.95, "clamped_permittivity_along_the_field": 11.1, "vibrations_that_give_most": [{"frequency_cm-1": 71, "part_pm_per_V": 1.0, "kinetic_energy": "59% on Se, 23% on In and 18% on Zn"}, {"frequency_cm-1": 175, "part_pm_per_V": -0.54, "kinetic_energy": "47% on Se and 45% on Zn"}, {"frequency_cm-1": 231, "part_pm_per_V": 0.44, "kinetic_energy": "68% on Zn and 31% on Se"}]}, "r_pm_per_V": {"r33": -5.37, "r13": 2.17, "r51": 1.53, "r11": -0.16, "r41": 0.12, "r22": -0.07}, "electrons_parts_pm_per_V": {"r33": -4.42, "r13": 1.25, "r51": 1.25, "r11": -0.46, "r41": 0.0, "r22": 0.03}, "ions_parts_pm_per_V": {"r33": -0.95, "r13": 0.92, "r51": 0.29, "r11": 0.3, "r41": 0.12, "r22": -0.1}, "refractive_indices_for_light_polarised": {"across c": 2.588, "along c": 2.59}}, "ground_state": {"method": "r²SCAN+rVV10", "program": "dft", "energy_above_hull_meV_per_atom": 19, "magnetic_order": "none"}, "notes_on_the_results": {"notes": ["The electrons' response keeps r²SCAN's own gap, which is about 1.4 eV on its k-mesh, though a mesh can miss the band edges. The cell is clamped, as above its acoustic resonances, so the part that a piezoelectric strain adds is left out.", "The product n³r is largest for about the same light and field as r.", "The ratio of n³r to the clamped permittivity along the field is largest for about the same light and field as r."]}, "run_times": {"this_property": ["r²SCAN DFPT Raman tensors and χ⁽²⁾ with their ground state (11 atoms, 4×4×4 k-mesh, 7×7×7 k-mesh for the density and further k-points of its own for the field's response): 13 min on 16 vCPUs (Intel Xeon).", "r²SCAN+rVV10 finite-difference Γ-point phonons with their ground state (11 atoms, 98 k-points): 2.8 min on 16 vCPUs (AMD EPYC).", "r²SCAN DFPT permittivity and Born charges with their ground state (11 atoms, 98 k-points, further k-points of its own for the field's response): 61 s on 16 vCPUs (AMD EPYC).", "Together these used 4.4 vCPU-hours."]}}